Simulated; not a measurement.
{"formula": "Ti2At3Cl3", "space_group": "P-62m", "property": "electric field gradients and quadrupole couplings", "method": {"name": "r²SCAN+rVV10", "program": "dft", "known_error": "In our tests on 74 crystals, none a known magnet or with a U, 83 quadrupole couplings lay typically 10% from the measured ones, but small ones can be far off, and in four salts with nearly degenerate d orbitals Fe's Mössbauer splittings were mostly 1.6 to 3 times too large."}, "notes": ["The gradients are for atoms at rest. Vzz is the tensor's principal value of largest size. A coupling is the size of eQVzz/h, for the isotope's tabulated quadrupole moment Q (Stone, IAEA, INDC(NDS)-0833, 2021).", "Spin–orbit coupling is left out, which can move the gradients at and beside At. In our tests it moved some heavy elements' by next to nothing, and Bi's in Bi₂Se₃ by over half.", "We haven't compared a gradient at At with measurement, so the known error doesn't cover it.", "The gradients are those of the magnetic state, whose order, uneven filling of the orbitals or slight distortion can give a site a gradient or an asymmetry that the structure's symmetry forbids. Where it makes a site's atoms differ, the largest is given. An NQR line leaves out the hyperfine field of that order, which would split it.", "The remaining notes are on the crystal's structure and ground state.", "Nearly all the compounds of At from which the hull is built are copies of like elements' compounds, so a missing competing phase is likelier than usual.", "Spin–orbit coupling, left out unless a result names it, is strong in At. In our r²SCAN tests it raised four astatides' formation energies by 0.2 eV per At atom, lowered KAtF₄'s by as much, and narrowed the astatides' gaps by up to 0.9 eV.", "Without a U, the gap in r²SCAN+rVV10 of a compound with moments on an open d shell can be several times too narrow.", "r²SCAN+rVV10 can choose the wrong magnetic order, or give one to a crystal that really has none."], "caution": "Some of these results are doubtful; see the notes after them.", "values": {"sites": {"Ti": {"Vzz_1e21_V_per_m2": -7.85, "asymmetry": 0.02, "isotope": "49Ti", "quadrupole_coupling_size_MHz": 46.9, "highest_NQR_line_MHz": 10.0}, "At": {"Vzz_1e21_V_per_m2": 48.0, "asymmetry": 0.83}, "Cl": {"Vzz_1e21_V_per_m2": -6.33, "asymmetry": 0.36, "Vzz_axis": "at right angles to c", "isotope": "35Cl", "quadrupole_coupling_size_MHz": 12.5, "highest_NQR_line_MHz": 6.38}}}, "structure": {"cell": {"a": 7.138, "c": 6.128}, "sites": [["Ti", "2e", 0, 0, 0.2669], ["At", "3f", 0.3326, 0, 0], ["Cl", "3g", 0.7265, 0, 0.5]], "relaxed_in": "r²SCAN+rVV10", "starting_structure": "a guess, made by putting other elements into another crystal's structure, with its cell estimated from like compounds, by learned potentials and a fit to DFT's volumes"}, "ground_state": {"method": "r²SCAN+rVV10", "program": "dft", "energy_above_hull_meV_per_atom": 27, "magnetic_order": "antiferromagnetic"}, "notes_on_the_results": {"notes": ["By Löwdin's projections, Cl's p orbital along the axis of Vzz holds 1.87 electrons, and the two across it 1.77 each on average. These counts move charge from anions to cations, so they compare only between sites with like neighbours, and to about 0.03 electron. In our tests an imbalance of under 0.2 electron followed the gradient poorly.", "Where the asymmetry is near 1, Vzz's sign and axis say little."]}, "run_times": {"this_property": ["r²SCAN+rVV10 single point with electric field gradients (16 atoms, 72 k-points, spin-polarised): 1.8 min on 16 vCPUs (Intel Xeon).", "r²SCAN+rVV10 single point (16 atoms, 72 k-points, spin-polarised): 1.7 min on 16 vCPUs (Intel Xeon).", "Together these used 56 vCPU-minutes."]}}